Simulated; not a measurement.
{"step": "Mo(H2O)(NH2)* → Mo(NH2)* + H2O*", "face": "β-Mo₂N(001)", "about": "Part of a network of reactions for the thermal atomic layer deposition of Mo2N on itself. The slab was cut from the crystal at rev-vdW-DF2's lattice (a = 4.244, c = 7.987 Å), and is 10.3 Å thick, with its lowest 67% of atoms held and Mo and N outermost. In rev-vdW-DF2 it had the lowest surface energy of 12 endings with the film's own formula, of 8 low-index faces that aren't polar, each in its smallest cell. In rev-vdW-DF2's tests of this slab with Cl, CO and an adatom, a finer k-mesh than the energies' moved an energy of adsorption by up to 0.03 eV (1.3%), a wider cell (where the site was the same) by 0.01 eV (0.4%), and more held layers by 0.01 eV (0.6%), where the percentages are of those energies' mean size. In rev-vdW-DF2 3.5% of the bulk crystal's phonon modes are imaginary, down to 125i cm⁻¹, so it may distort, though this slab didn't. By that functional's static energies this ending would take up more N wherever the film is stable, so a lone fragment here binds to a face that would probably be partly covered. Vibrations are taken on a rigid slab, so by the reduced mass the stretch of a bond to one of its N, other than H's, can be a quarter or more too low. The film is taken to be this form of the crystal, though it may grow in another, or be amorphous.", "method": "Plane-wave PAW DFT in our DFT code. rev-vdW-DF2 made the structures and vibrations, from starts that learned potentials proposed, and r²SCAN+rVV10, optB88-vdW and RPBE are single points on those structures. optB88-vdW is close kin to rev-vdW-DF2, so their agreement shows little, and RPBE has no dispersion, so it binds large fragments too weakly. A star marks what is adsorbed. Each fragment is alone in its cell on a clean face, where a film that grows is crowded and rough. Energies are electronic, with no zero-point energy unless they say so. The slab is Mo72N36, with its lowest 72 atoms held, in a cell of 1.08 nm² by 27.5 Å, with a dipole correction. Its k-mesh is 2×2 shifted for structures and 3×3 shifted for energies, which are extrapolated from a Gaussian smearing of 0.2 eV. Each energy had a search for lower electronic states. rev-vdW-DF2's also tested for a magnet, and the other methods have spin only where it found one. Wavenumbers are with the slab held still, so by the reduced mass the stretch of a bond to one of its atoms is too low, by up to about half where that atom is much the lighter. Reactants and products are each at their lowest found, and apart, from runs that aren't among those timed here. Atoms count as bonded within 1.22 times the sum of their covalent radii plus 0.1 Å, and hollows of different stacking aren't told apart.", "search": "The learned potential PET-MAD began 18 scans and 40 guesses with the bonds half made, and refined the lowest, which it also tried at 24 other places. Another learned potential climbed from 32 copies of the lowest tops. DFT tried 3 of the lowest paths, and a lower one may exist. Moves between sites and conformers are taken to be faster than the step. One calculator jumped between all these structures, which is the likely cause of any warning on its trajectory's energy.", "known_errors": ["Against 15 barriers of small molecules on Ru, Rh, Ir and NiAl, derived from measurements (three are those of functionals that match molecular beams, one of them RPBE), the mean absolute error was 0.41 eV (46% of the mean size) in rev-vdW-DF2, 0.50 (55%) in r²SCAN+rVV10, 0.35 (39%) in optB88-vdW and 0.16 (18%) in RPBE. On average rev-vdW-DF2 put the 7 from the gas 0.56 eV (77%) too low, the 5 splittings on the surface 0.29 eV (31%) too low and the 3 recombinations 0.28 eV (22%) too high. In rev-vdW-DF2, 29 differences between them of over 0.2 eV (0.87 on average) were 58% off, and 86% had the right sign. So rev-vdW-DF2 missed our pass mark (0.2 eV and 25%, with differences under 50% off and 85% right in sign). RPBE met it. Trends between faces are barely tested. No measured case had a halogen, a precursor or a large ligand, or was on Mo or a silicide.", "In all 26 whole reactions that were checked against tabulated enthalpies (of metal halides, carbonyls and RuO₄), all four methods put the way from the gaseous precursor to the film too far uphill, by a mean 1.6 to 1.9 eV a molecule (47% to 57% of the mean size). Their spread doesn't show this error, and how it's shared among the steps is unknown.", "A random 162 steps were searched again on PET-MAD alone, about three times as hard and from another seed. In rev-vdW-DF2 its top was over 0.1 eV lower (about 14% of a typical barrier) in 24, and that much higher in 11. Only 10 of the lower ones were converged saddles that lead to the products, and those were at most 0.5 eV lower.", "As a test of the program alone, VASP made r²SCAN+rVV10 single points on the same structures for 1099 steps of smaller fragments without spin. Its barriers differed from our DFT code's by a mean 0.004 eV (0.6% of their mean size), and by at most 0.03."], "outcome": "The top is a saddle that was converged on DFT's forces, with a negative curvature along its mode. DFT relaxations from its two sides gave the structures before and after it. Those could stop at 0.05 eV/Å, so either may be a shelf and no true minimum. The saddle's mode hardly changes the reacting Mo–O distance, so it's mainly another motion, such as a turn, a slide or an approach to the slab.", "top_above_the_reactants_eV": {"rev-vdW-DF2": 0.68, "r²SCAN+rVV10": 0.65, "optB88-vdW": 0.74, "RPBE": 0.77, "range": "0.12 eV, 17% of their mean size (0.09 eV without RPBE)"}, "reaction_energy_eV": {"rev-vdW-DF2": 0.22, "r²SCAN+rVV10": 0.14, "optB88-vdW": 0.27, "RPBE": 0.37, "range": "0.23 eV, 92% of their mean size (0.13 eV without RPBE)", "signs": "agree"}, "rates": {"about": "By transition-state theory, at kT/h over the highest in free energy of the top and the two sides, with no tunnelling, diffusion or count of equivalent paths. Where two fragments meet, a constant is per site, and is to be multiplied by both coverages. The adsorbate's atoms vibrate harmonically on a rigid slab, with imaginary modes and those under 50 cm⁻¹ raised to that, which understates the entropy of what is loosely bound.", "°C": [200, 300, 400], "forward": {"rev-vdW-DF2_zero_point_change_to_the_top_eV": -0.04, "rev-vdW-DF2_prefactor_over_the_top_at_300_°C_per_s": "1.2e+13", "log10_rate_constant_per_s": {"rev-vdW-DF2": [6.2, 7.5, 8.4], "r²SCAN+rVV10": [6.6, 7.8, 8.6], "optB88-vdW": [5.6, 7.0, 7.9], "RPBE": [5.3, 6.7, 7.7], "range": [1.3, 1.1, 0.9], "range_without_RPBE": [1.0, 0.8, 0.7]}}, "backward": {"rev-vdW-DF2_zero_point_change_to_the_top_eV": -0.04, "rev-vdW-DF2_prefactor_over_the_top_at_300_°C_per_s": "5.7e+12", "log10_rate_constant_per_s": {"rev-vdW-DF2": [8.3, 9.1, 9.7], "r²SCAN+rVV10": [7.8, 8.7, 9.4], "optB88-vdW": [8.2, 9.0, 9.6], "RPBE": [8.9, 9.6, 10.1], "range": [1.1, 0.9, 0.7], "range_without_RPBE": [0.5, 0.4, 0.3]}}}, "in_rev-vdW-DF2": {"apart": {"Mo(H2O)(NH2)*": "Mo to 4 Mo; N to 1 Mo", "Mo(NH2)*": "Mo to 5 Mo and 1 N; N to 1 Mo", "H2O*": "O to 1 Mo"}, "along_the_path": {"before": {"eV_against_the_top_on_the_structures_mesh": -0.56, "parting_Mo1–O5_Å": 2.28, "bonded": "Mo to 5 Mo and 1 N; N to 1 Mo"}, "top": {"eV_against_the_top_on_the_structures_mesh": 0.0, "parting_Mo1–O5_Å": 2.56, "bonded": "Mo to 5 Mo; N to 1 Mo"}, "after": {"eV_against_the_top_on_the_structures_mesh": -0.34, "parting_Mo1–O5_Å": 3.31, "bonded": "Mo to 5 Mo and 1 N; N to 1 Mo; O to 1 Mo"}}, "at_the_top": {"bonds_to_the_slab_Å": {"Mo1–Mo(s)": [2.46, 2.46, 2.6, 2.69, 3.13], "N2–Mo(s)": [2.2]}, "own_bonds_Å": {"Mo1–N2": 2.12, "N2–H3": 1.03, "N2–H4": 1.03, "O5–H6": 0.98, "O5–H7": 0.98}, "bader_charge_e": -0.08, "bader_charges_e": {"Mo1": 0.45, "N2": -1.18, "H3": 0.35, "H4": 0.34, "O5": -1.17, "H6": 0.57, "H7": 0.56}, "work_function_eV": {"clean": 4.15, "with_it": 3.7}, "d_band_centre_of_the_bonded_atoms_when_clean_eV": -0.33, "largest_move_of_a_slab_atom_Å": 0.15, "wavenumbers_cm-1": "123i 87 106 127 141 155 193 255 301 356 454 512 579 662 669 1486 1529 3325 3409 3461 3565", "structure_Å": "Mo1 0.00 0.00 1.12; N2 1.39 -1.34 2.00; H3 1.07 -2.22 2.41; H4 2.24 -1.04 2.48; O5 1.09 1.91 2.44; H6 0.70 2.77 2.16; H7 2.04 2.09 2.59; Mo(s) 0.01 0.05 -2.01; Mo(s) 1.52 1.60 -0.26; Mo(s) -1.51 -1.39 -0.23; Mo(s) 1.52 -1.42 -0.20; Mo(s) -1.58 1.70 -0.25"}}, "run_times": ["a search for a fragment's poses with the learned potential PET-MAD (115 atoms): 764 s on 16 vCPUs (AMD EPYC).", "a search for a step's saddles with the learned potential PET-MAD (115 atoms): 2,228 s on 16 vCPUs (AMD EPYC).", "rev-vdW-DF2 search for a saddle and its ends in our DFT code, with the learned potential PET-MAD choosing the steps, 2 runs (115 atoms): 925 to 4,378 s each on 16 vCPUs (AMD EPYC).", "rev-vdW-DF2 relaxation of a slab in our DFT code (108 atoms): 56 s on 16 vCPUs (AMD EPYC).", "rev-vdW-DF2 single point on a slab in our DFT code, with a search for lower electronic states, 3 runs (108 to 115 atoms): 31 to 1,487 s each on 16 vCPUs (AMD EPYC, Intel Xeon).", "r²SCAN+rVV10 single point on a slab in our DFT code, with a search for lower electronic states, 2 runs (108 to 115 atoms): 227 to 247 s each on 16 vCPUs (AMD EPYC).", "optB88-vdW single point on a slab in our DFT code, with a search for lower electronic states, 2 runs (108 to 115 atoms): 90 to 95 s each on 16 vCPUs (AMD EPYC, Intel Xeon).", "RPBE single point on a slab in our DFT code, with a search for lower electronic states, 2 runs (108 to 115 atoms): 86 to 122 s each on 16 vCPUs (Intel Xeon).", "searches for saddles and their ends with a learned potential, and not DFT (115 atoms): 29 s on one shared H100.", "rev-vdW-DF2 force constants of an adsorbate by finite differences in our DFT code, 2 runs (115 atoms): 507 to 550 s each on 16 vCPUs (AMD EPYC, Intel Xeon)."]}